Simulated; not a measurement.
{"formula": "Sc2Se3", "space_group": "Immm", "property": "orbital make-up of the electronic states", "method": {"name": "r²SCAN, with Löwdin's projections of the states", "program": "our DFT code", "known_error": "In our tests on 61 crystals, our DFT code and VASP agreed within 0.05 eV on a centre and 1 point on a share nine times in ten, but another choice of orbitals often changes a share by 10 to 60% of itself, and typically moves a centre by 0.1 eV, or by 0.3 for an early metal's d and 0.7 for a metal's p."}, "notes": ["Our DFT code projects the states on free atoms' orbitals, made orthogonal by Löwdin's method, and our own script averages over energy, so counts and shares are approximate.", "A shell's centre is the mean energy of the middle 80% of its filled states, over all its element's atoms, and its marks are the means around their 10% and 90% points. Its count includes its share of the bonds, so a formally empty shell has one too.", "Energies are from the valence-band top, and states are counted down to −17 eV. A shell may have gaps between its marks, so its centre is a mean and needn't be a level. Weight in a distant band can pull a mark far out, and the centre too.", "The shares of the highest filled and the lowest empty state are means over any states that are degenerate with them. Those within 0.3 eV can differ, since a flatter band nearby can outweigh that state.", "The rest of the states lies in shells that aren't named, such as most elements' outer s, or in no orbital, as between the atoms. Most metals' empty p shells aren't projected on, so their neighbours' counts and shares take in part of that weight.", "The d shell of Sc is wide enough to take in part of the neighbours' states, so its weight in the filled states can be too high.", "These states are calculated without spin–orbit coupling, which would split Se 4p."], "caution": "The crystal's structure or ground state is in some doubt; see the notes after the results.", "values": {"filled_shells": {"Sc 3d": {"electrons_per_atom": 1.6, "centre_eV": null, "lower_mark_eV": null, "upper_mark_eV": -1.2}, "Se 4p": {"electrons_per_atom": 4.7, "centre_eV": -2.39, "lower_mark_eV": -3.9, "upper_mark_eV": -0.9}}, "shares_within_0.3_eV_of_the_valence_band_top_percent": {"Se 4p": 92, "Sc 3d": 7, "the rest": 1}, "shares_within_0.3_eV_of_the_conduction_band_bottom_percent": {"Sc 3d": 82, "Se 4p": 11, "the rest": 6}, "shares_of_the_highest_filled_state_percent": {"Se 4p": 98, "Sc 3d": 1, "the rest": 1}, "shares_of_the_lowest_empty_state_percent": {"Sc 3d": 82, "Se 4p": 9, "the rest": 9}}, "structure": {"cell": {"a": 3.825, "b": 5.39, "c": 11.889}, "sites": [["Sc", "4i", 0, 0, 0.161], ["Se", "2b", 0, 0.5, 0.5], ["Se", "4j", 0.5, 0, 0.3193]], "relaxed_in": "r²SCAN", "starting_structure": "a calculated one from the Materials Project"}, "ground_state": {"method": "r²SCAN", "program": "our DFT code", "energy_above_hull_meV_per_atom": 27, "magnetic_order": "none"}, "notes_on_the_results": {"notes": ["Part of Sc 3d lies far down, among the s bands, which pull its lower mark down to −8.4 eV, and can pull its centre too, which comes out at −2.63 eV, so neither is given as a value.", "The remaining notes are on the crystal's structure and ground state.", "The crystal lies 27 meV per atom above another structure of this formula, one from the Materials Project in space group Fddd.", "At its size, the gap in r²SCAN is typically 20 to 40% too narrow, by our tests, and can be under half the real one."]}, "run_times": {"this_property": ["Our DFT code, r²SCAN single point with density of states (5 atoms, 8×8×8 k-mesh, 15×15×15 k-mesh for the density of states): 16 s on 16 vCPUs (AMD EPYC)."]}}